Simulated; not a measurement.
{"formula": "Ba3Ir4Sn4", "space_group": "I-43m", "property": "phonon-limited electrical resistivity", "method": {"name": "Harmonic phonons and their coupling to the electrons by linear response in PBEsol, with spin–orbit coupling, and then the Boltzmann equation, whose result our own script scales to the converged plasma energy", "program": "dft", "known_error": "In our tests on 16 heavy metals it gave 0.6 to 1.3 times the measured resistivities, and typically 0.85 times."}, "notes": ["The mesh of phonons stands for a supercell 14 Å wide. The electrons' smearing of 0.4 eV, with which the phonons were calculated, can hide a weak charge-density wave. For the sums over the Fermi surface, the phonons and their coupling were interpolated onto a much denser mesh.", "The wire is a square one along an edge of the cubic cell, whose walls scatter every electron diffusely. Wires in other directions may differ: in our two tests on cubic metals, they gave up to 7% more in NiAl, and about twice as much in ReO₃.", "In our tests on 19 superconductors, which were without spin–orbit coupling, λ in PBEsol missed the value inferred from experiment by a factor of 1.4 on average.", "It's in PBEsol since we don't run r²SCAN's linear response with spin–orbit coupling."], "caution": "Some of these results are doubtful; see the notes after them.", "values": {"resistivity_300K_microohm_cm": 92, "resistivity_rise_300K_percent_per_K": 0.35, "resistivity_77K_microohm_cm": 18, "resistivity_of_8nm_wire_along_best_of_three_axes_300K_microohm_cm": 130, "current_weighted_mean_free_path_300K_nm": 3.8, "drude_lifetime_300K_fs": 10, "electronic_thermal_conductivity_by_wiedemann_franz_300K_W_per_m_K": 8.0, "plasma_energy_eV": 2.3, "root_mean_square_fermi_speed_1e6_m_per_s": 0.28, "states_of_both_spins_at_fermi_level_per_eV_per_atom": 0.66, "electron_phonon_coupling_lambda": 0.42, "transport_electron_phonon_coupling": 0.41, "phonon_energy_below_which_half_of_the_transport_coupling_lies_meV": 11, "phonon_energy_below_which_half_of_the_resistivity_at_77K_lies_meV": 10}, "structure": {"cell": {"a": 8.247}, "sites": [["Ba", "6b", 0, 0.5, 0.5], ["Ir", "8c", 0.1222, 0.1222, 0.1222], ["Sn", "8c", 0.3069, 0.3069, 0.3069]], "relaxed_in": "r²SCAN", "starting_structure": "a calculated one, made by putting other elements into a structure from the Materials Project or the Crystallography Open Database and relaxing it with the learned potential PET-OMat"}, "ground_state": {"method": "r²SCAN", "program": "dft", "energy_above_hull_meV_per_atom": 0, "magnetic_order": "none"}, "notes_on_the_results": {"notes": ["The values aren't for the structure given, but for the one to which it relaxes again in PBEsol without spin–orbit coupling, where its volume is 2.5% smaller.", "In μΩ cm, the resistivity is 1207 times the transport coupling, λ_tr, over the square of the plasma energy in eV, times 0.98 for how fully 300 K excites the phonons, and times 1.02 for the rest: the current favours the states that scatter least, and the bands change within kT of the Fermi level. The rise with temperature and the value at 77 K are by Ziman's formula, which at 77 K lay 10 to 80% above the full Boltzmann equation in our tests.", "The mean free path isn't scaled to the converged plasma energy, and its convergence with the mesh for the Fermi surface wasn't checked. With an eighth of the points on the mesh for the Fermi surface, the resistivity comes out 2% higher, and the wire's differs by 1%. The full mesh's density of states is within 3% of the converged one. The phonons' own mesh wasn't refined."]}, "run_times": {"this_property": ["PBEsol single point, 2 runs (11 atoms): 8 s (32 k-points) and 14 s (7×7×7 k-mesh) on 4 vCPUs (Intel Xeon).", "PBEsol relaxation (11 atoms, 6×6×6 k-mesh, 4 steps): 19 s on 4 vCPUs (Intel Xeon).", "PBEsol+SOC DFPT electron–phonon coupling with its ground state, Boltzmann resistivity and Eliashberg equations (11 atoms, 4×4×4 k-mesh, 2×2×2 q-mesh, 12×12×12 fine k- and q-mesh): 37 min on 60 vCPUs (Intel Xeon).", "Together these used 37 vCPU-hours."]}}